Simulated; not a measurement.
{"formula": "Pd4Pt2Bi", "space_group": "C2/m", "property": "optical response and colour of a metal", "method": {"name": "r²SCAN", "program": "dft", "known_error": "In our tests on 21 metals, its reflectance near 633 nm missed the measured one by 4 percentage points in the median, but by 19 to 28 in copper, TiN and AuAl₂, and in an earlier test by 38 in VN."}, "notes": ["The spectrum is that of independent particles, without local fields or spin–orbit coupling. The free electrons' damping isn't calculated, but taken as 0.1 eV. The transitions between bands are smeared by 0.1 eV, and their lifetimes, which would smooth peaks and dips, are left out.", "A reflectance is a flat surface's at normal incidence, and the colour is that of its mirror reflection in daylight. They and ε are means over polarisations. The film is free-standing and has that mean ε, and the sunlight is AM1.5G. The sphere is far smaller than the wavelength, and a value for a range is a mean over photon energy.", "The lowest plasmon is taken as the first energy at which ε₁ rises through zero with an ε₂ under 2, or under 5 if that zero is sharp."], "structure": {"cell": {"a": 8.752, "b": 4.06, "c": 6.465, "beta": 98.18}, "sites": [["Pd", "4i", 0.286, 0, 0.8512], ["Pd", "4i", 0.428, 0, 0.2954], ["Pt", "4i", 0.1442, 0, 0.4366], ["Bi", "2a", 0, 0, 0]], "relaxed_in": "r²SCAN", "starting_structure": "a calculated one from the Alexandria database"}, "values": {"unscreened_plasma_energy_of_free_electrons_eV": 3.81, "least_unscreened_plasma_energy_over_polarisations_eV": 3.48, "polarisation_of_plasmon_and_onset": "in the direction in which the crystal conducts best", "lowest_plasmon_eV": null, "interband_onset_eV": null, "reflectance_percent": {"450 nm": 60, "550 nm": 63, "633 nm": 66, "650 nm": 67}, "permittivity_at_633_nm": {"ε1": -11, "ε2": 22}, "interband_ε2": {"0.5 eV": 114, "0.75 eV": 95, "1 eV": 66, "1.25 eV": 39, "1.5 eV": 30, "2 eV": 21, "3 eV": 11, "5 eV": 6.1}, "plasmonic_quality_−ε1/ε2_at_633_nm": 0.49, "colour_CIELAB": {"L*": 84, "a*": 0, "b*": 3, "C*": 3}, "sunlight_absorbed_by_an_opaque_piece_percent": 31, "daylight_through_a_10_nm_film_percent": 21, "width_of_hyperbolic_range_eV": 0.0, "absorption_of_a_small_sphere_in_water_um2_per_um3": {"400 to 700 nm": 16, "700 to 1350 nm": 3.5}, "mean_interband_ε2_from_800_to_2500_nm": 66}, "ground_state": {"method": "r²SCAN", "program": "dft", "energy_above_hull_meV_per_atom": 16, "magnetic_order": "none"}, "notes_on_the_results": {"notes": ["The free electrons' plasma energy is 3.81 eV (4.1 at 20° from c, 3.9 at 28° from a and 3.5 along b). The plasmon is given for light polarised in the direction in which the crystal conducts best. That polarisation's ε₁ first rises through zero at 8.03 eV, but with an ε₂ of 3.2 that is too damped to count as a plasmon. With such a loss a zero counts only if its width is under a fifth of its energy, and this one's width is 6.56 eV. That polarisation has no plasmon up to 24 eV.", "For light polarised in the direction in which the crystal conducts best, the ε₂ of the transitions between bands is already over 1 at 0.3 eV, the lowest energy that is looked at, so no onset is given.", "At 633 nm, depending on the polarisation, the reflectance runs from 64 to 68%, a contrast of 3 points by the unrounded values.", "The absorption of a small sphere of it in water has no strong, clear peak between 0.5 and 5 eV, but rises to 76 μm² per μm³ by 5 eV. The sphere's plasmon needs ε₁ near −3.5 and a small ε₂.", "From 7.73 eV to 8 eV, the highest that is looked at, ε₁ is negative for one polarisation and positive for another. But to count as hyperbolic it has to be larger in size than ε₂ in both, and no such range is 0.05 eV wide. Within that stretch it comes nearest at 7.99 eV, where ε is −0.20 + 3.3i at 46° from a and 0.18 + 3.7i along b."]}, "run_times": {"this_property": ["r²SCAN single point with independent-particle optics (7 atoms, 576 k-points, 128 bands, k·p interpolation between the k-points): 4.9 min on 4 vCPUs (Intel Xeon)."]}}